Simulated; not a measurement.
{"material": "amorphous SiO₂/largely crystalline HfO₂ with an oxide layer of 75% Rb and 25% Mg", "family": "dipole layers between amorphous silica and largely crystalline hafnia", "design": {"dopant": "Rb", "codopant": "Mg", "share": 25}, "added_cations_1e14_per_cm2": {"Mg": 1.81, "Rb": 5.44}, "method": "Learned potentials made this structure. NEP89 quenched the two films, and PET-MAD relaxed them, and then, with every mass set to 25 u, melted the middle of the stack at 5000 K, held it at 3200 K for 4.5 ps, cooled it to 1400 K in 9 ps and then to 100 K, and relaxed it. r²SCAN at 500 eV (PAW, Γ point, dipole correction) then relaxed it for up to 12 steps, towards 0.12 eV/Å. Atoms tagged 0 stayed where the potentials put them, and those tagged 2 moved as one body. The undoped stacks' and crystalline oxides' values were calculated beforehand in the DFT code, with the same PAW files. A threshold shift is the vacuum step of a blank, which is the same stack with a layer of HfO₂, less this stack's.", "check_against_measurements": "This method missed its check: for six elements, differences between mean shifts were 0.32 V off, where 0.25 was allowed and predicting no change gives 0.44. That supports a large change's direction, and not its size. The other quantities are unchecked. No measured shift was compared for Rb.", "limits": "There is no silicon channel, gate metal or fixed charge, and the layer was put at the interface by hand. The potentials have no explicit long-range electrostatics. PET-MAD's energies favour large dipoles more than r²SCAN's do, so it probably exaggerates differences between layers. The slab's free faces can set its gap. The melt's height is fixed by an assumed volume for each oxide, which the added thickness mostly repeats.", "note": "This is one small glass. Its step scatters from glass to glass by 0.6 to 1.2 V, depending on the layer, so only the mean of many is a prediction. A state's shares are as the DFT code divides it among the atoms, and another division would give other shares.", "zero_of_the_shifts": "The blank only adds HfO₂ to HfO₂, which should shift nothing, yet its vacuum step lies 0.26 ± 0.05 V from that of the stack with no layer, for an unknown cause. So the zero of these shifts is unsure by about that much, and those from the blank were mostly more negative than the measured ones.", "threshold_shift_of_all_cells_V": {"mean": -1.719, "standard_error": 0.12, "cells": 122, "mean_from_the_stack_with_no_layer": -1.463}, "r2SCAN": {"vacuum_step_hafnia_less_silica_eV": -1.357, "slab_gap_eV": 3.824, "highest_filled_state_shares": {"O": 0.94, "Si": 0.01, "Hf": 0.03, "Rb": 0.01, "Mg": 0.0}, "lowest_empty_state_shares": {"O": 0.45, "Si": 0.0, "Hf": 0.55, "Rb": 0.0, "Mg": 0.0}, "threshold_shift_V": -0.235, "largest_force_left_eV_per_angstrom": 0.056, "dopants": {"Mg": {"effective_coordination_number": 3.71, "oxygen_bond_angstrom": 2.017, "share_of_its_oxygens_on_Si": 0.5, "share_of_its_oxygens_on_Hf": 0.5}, "Rb": {"effective_coordination_number": 6.16, "oxygen_bond_angstrom": 2.966, "share_of_its_oxygens_on_Si": 0.65, "share_of_its_oxygens_on_Hf": 0.39}}, "Si_O_Si_bridges": 46, "oxygens_on_one_Si": 5, "O_O_bonds": 0}, "structure_from_the_learned_potentials": {"cell_angstrom": [10.5, 10.5, 29.0], "elements": "O O O Si O O Si O O Si Si Si O O Si Si O Si O Si O Si Si Si O O Si O Si O O O Si Si O O Si O O Si O O Si O O O O O O O O O O Si O Si Si O O Si O O O O O O O O Si O O O O O O O Hf Hf Hf Hf Hf Hf O Hf O Hf O O O O Hf O Hf O O O Hf O O Hf O O O O O O Hf Hf O O O O Hf Hf O O O O O O O O O O Hf O O O O O Hf Hf Hf Hf O Hf O Hf O O O O O Hf O Rb Rb Rb O Rb Mg O Rb O Rb O Mg", "tags": "1001000010000011101111011111001000101000010000101111001100011000011101012112222121111112122211222211221111112121212121112122212122112222121212211111111111111", "positions_angstrom": [[0.798, 9.918, 12.977], [1.394, 6.51, 7.452], [8.62, 4.161, 5.195], [0.561, 6.363, 10.928], [8.257, 10.079, 8.734], [5.277, 7.773, 5.666], [3.845, 8.242, 6.234], [9.301, 0.424, 6.633], [5.262, 8.197, 10.24], [4.896, 7.31, 8.945], [1.675, 0.043, 8.82], [8.517, 4.153, 8.323], [9.757, 8.275, 7.366], [2.667, 0.768, 7.783], [8.308, 10.267, 10.357], [6.974, 2.529, 11.125], [5.708, 2.292, 12.15], [6.628, 7.547, 6.52], [4.235, 5.989, 9.674], [3.424, 0.909, 11.091], [4.133, 1.807, 9.918], [7.834, 7.282, 13.588], [4.367, 3.67, 6.237], [6.511, 7.987, 11.251], [9.715, 9.68, 10.908], [9.932, 5.397, 11.516], [8.26, 5.33, 11.352], [0.763, 7.664, 11.899], [2.022, 5.938, 6.07], [6.277, 7.185, 8.087], [7.176, 9.447, 11.114], [3.202, 4.806, 6.103], [3.911, 0.792, 6.773], [8.727, 9.536, 7.284], [6.45, 2.755, 9.603], [3.847, 7.892, 7.838], [10.282, 8.953, 12.28], [3.892, 2.138, 5.815], [4.679, 3.568, 7.827], [0.535, 7.675, 8.173], [0.061, 2.708, 6.364], [7.764, 3.766, 11.769], [7.195, 4.681, 5.865], [7.486, 8.92, 6.453], [1.434, 8.998, 8.416], [0.747, 5.16, 5.353], [8.064, 5.794, 13.036], [3.81, 9.864, 5.992], [0.054, 7.009, 9.543], [8.044, 1.28, 10.962], [3.506, 7.068, 12.101], [3.035, 2.13, 12.167], [7.202, 4.192, 7.403], [10.064, 4.243, 6.014], [7.415, 6.714, 10.833], [3.489, 5.81, 11.146], [5.148, 2.332, 8.755], [7.341, 6.294, 5.804], [0.371, 0.977, 8.619], [4.316, 3.045, 12.7], [2.075, 0.316, 10.348], [2.702, 7.331, 5.48], [9.688, 4.899, 7.466], [8.979, 2.593, 8.439], [5.714, 4.137, 5.387], [4.157, 4.503, 11.946], [6.412, 7.842, 12.898], [8.382, 4.844, 9.714], [9.943, 1.676, 7.488], [1.905, 5.455, 10.8], [5.21, 1.019, 7.769], [3.991, 10.199, 11.919], [10.047, 0.981, 23.805], [4.659, 9.555, 18.222], [6.58, 4.751, 20.156], [1.298, 3.375, 21.789], [3.05, 4.792, 22.271], [1.298, 2.129, 23.377], [8.303, 7.374, 23.38], [2.869, 0.535, 18.547], [6.55, 4.793, 22.27], [8.551, 2.023, 19.955], [9.728, 2.952, 18.825], [8.241, 5.873, 19.526], [5.257, 8.276, 15.863], [3.246, 5.789, 18.106], [2.901, 9.073, 14.554], [8.309, 8.623, 21.798], [6.433, 9.871, 20.195], [1.299, 5.902, 21.99], [10.05, 10.038, 22.283], [1.301, 8.624, 21.797], [1.215, 8.488, 19.656], [9.769, 7.548, 19.23], [10.053, 8.67, 23.76], [3.049, 8.672, 23.753], [8.299, 2.127, 23.375], [3.047, 3.424, 23.746], [1.719, 9.334, 17.915], [6.261, 0.521, 18.235], [10.048, 3.423, 23.751], [4.798, 0.654, 21.986], [10.172, 9.904, 20.222], [2.925, 7.266, 19.565], [7.012, 7.442, 19.816], [2.811, 6.973, 16.603], [4.914, 8.23, 19.692], [3.431, 8.89, 16.334], [4.801, 5.906, 21.982], [4.55, 1.57, 19.068], [6.546, 3.423, 23.741], [3.147, 4.462, 20.035], [3.047, 10.04, 22.279], [6.676, 7.425, 16.935], [3.054, 6.229, 23.799], [7.903, 5.838, 17.62], [8.301, 0.65, 21.991], [9.984, 4.968, 20.243], [2.907, 9.79, 20.211], [6.171, 1.448, 16.552], [3.048, 0.984, 23.802], [1.413, 4.962, 17.974], [1.297, 0.652, 21.992], [4.796, 3.38, 21.787], [6.548, 10.041, 22.279], [7.715, 7.232, 15.188], [6.55, 6.23, 23.798], [6.806, 2.399, 19.236], [8.305, 3.374, 21.789], [8.301, 5.903, 21.987], [8.363, 9.048, 19.581], [4.988, 3.483, 19.539], [4.797, 2.13, 23.371], [4.802, 7.376, 23.377], [10.05, 6.228, 23.803], [10.05, 4.79, 22.275], [7.378, 9.065, 17.702], [1.301, 7.375, 23.381], [1.698, 2.0, 18.959], [6.552, 8.672, 23.751], [5.117, 6.799, 18.226], [4.8, 8.628, 21.795], [6.546, 0.983, 23.799], [1.051, 3.777, 19.467], [9.033, 8.346, 13.171], [8.137, 3.405, 16.311], [5.863, 10.41, 13.973], [10.499, 6.993, 16.232], [3.343, 0.699, 16.592], [1.645, 1.22, 14.557], [2.69, 8.831, 12.637], [8.32, 0.469, 18.781], [0.23, 2.668, 11.005], [4.43, 4.057, 17.662], [4.509, 6.054, 14.371], [4.312, 3.06, 14.31], [4.487, 2.385, 16.211]]}, "structure_after_r2SCAN": {"cell_angstrom": [10.5, 10.5, 29.0], "elements": "O O O Si O O Si O O Si Si Si O O Si Si O Si O Si O Si Si Si O O Si O Si O O O Si Si O O Si O O Si O O Si O O O O O O O O O O Si O Si Si O O Si O O O O O O O O Si O O O O O O O Hf Hf Hf Hf Hf Hf O Hf O Hf O O O O Hf O Hf O O O Hf O O Hf O O O O O O Hf Hf O O O O Hf Hf O O O O O O O O O O Hf O O O O O Hf Hf Hf Hf O Hf O Hf O O O O O Hf O Rb Rb Rb O Rb Mg O Rb O Rb O Mg", "tags": "1001000010000011101111011111001000101000010000101111001100011000011101012112222121111112122211222211221111112121212121112122212122112222121212211111111111111", "positions_angstrom": [[0.896, 9.925, 13.006], [1.394, 6.51, 7.452], [8.62, 4.161, 5.195], [0.581, 6.391, 10.919], [8.257, 10.079, 8.734], [5.277, 7.773, 5.666], [3.845, 8.242, 6.234], [9.301, 0.424, 6.633], [5.293, 8.207, 10.229], [4.896, 7.31, 8.945], [1.675, 0.043, 8.82], [8.517, 4.153, 8.323], [9.757, 8.275, 7.366], [2.667, 0.768, 7.783], [8.354, 10.294, 10.348], [7.003, 2.555, 11.099], [5.727, 2.336, 12.105], [6.628, 7.547, 6.52], [4.232, 6.009, 9.67], [3.446, 0.956, 11.078], [4.103, 1.879, 9.902], [7.932, 7.336, 13.537], [4.367, 3.67, 6.237], [6.552, 7.998, 11.227], [9.792, 9.776, 10.89], [9.962, 5.422, 11.522], [8.289, 5.346, 11.347], [0.816, 7.714, 11.836], [2.022, 5.938, 6.07], [6.277, 7.185, 8.087], [7.239, 9.444, 11.09], [3.202, 4.806, 6.103], [3.911, 0.792, 6.773], [8.727, 9.536, 7.284], [6.467, 2.746, 9.579], [3.847, 7.892, 7.838], [10.374, 9.015, 12.239], [3.892, 2.138, 5.815], [4.679, 3.568, 7.827], [0.535, 7.675, 8.173], [0.061, 2.708, 6.364], [7.787, 3.786, 11.761], [7.195, 4.681, 5.865], [7.486, 8.92, 6.453], [1.434, 8.998, 8.416], [0.747, 5.16, 5.353], [8.099, 5.825, 13.019], [3.81, 9.864, 5.992], [0.042, 7.002, 9.531], [8.064, 1.299, 10.964], [3.546, 7.117, 12.108], [3.08, 2.166, 12.18], [7.202, 4.192, 7.403], [10.064, 4.243, 6.014], [7.432, 6.711, 10.804], [3.506, 5.858, 11.15], [5.148, 2.332, 8.755], [7.341, 6.294, 5.804], [0.371, 0.977, 8.619], [4.361, 3.116, 12.661], [2.094, 0.338, 10.346], [2.702, 7.331, 5.48], [9.688, 4.899, 7.466], [8.979, 2.593, 8.439], [5.714, 4.137, 5.387], [4.195, 4.553, 11.9], [6.488, 7.875, 12.877], [8.416, 4.838, 9.716], [9.943, 1.676, 7.488], [1.928, 5.494, 10.811], [5.21, 1.019, 7.769], [4.094, 10.25, 11.84], [10.496, 1.399, 23.696], [5.111, 9.949, 18.103], [7.034, 5.149, 20.055], [1.747, 3.792, 21.68], [3.499, 5.21, 22.162], [1.747, 2.547, 23.268], [8.753, 7.792, 23.272], [3.314, 0.92, 18.436], [6.999, 5.211, 22.161], [8.936, 2.475, 19.835], [10.18, 3.316, 18.727], [8.688, 6.3, 19.445], [5.625, 8.592, 15.776], [3.654, 6.168, 18.066], [3.156, 9.338, 14.509], [8.758, 9.041, 21.689], [6.872, 10.299, 20.08], [1.748, 6.32, 21.881], [10.5, 10.456, 22.174], [1.75, 9.042, 21.688], [1.629, 8.878, 19.561], [10.21, 7.953, 19.131], [10.503, 9.088, 23.651], [3.498, 9.09, 23.644], [8.748, 2.545, 23.266], [3.496, 3.842, 23.637], [2.151, 9.705, 17.825], [6.707, 0.915, 18.092], [10.497, 3.841, 23.642], [5.248, 1.072, 21.878], [10.625, 10.306, 20.115], [3.335, 7.661, 19.504], [7.443, 7.873, 19.685], [3.186, 7.314, 16.553], [5.305, 8.666, 19.609], [3.807, 9.221, 16.254], [5.25, 6.324, 21.873], [4.997, 1.965, 18.938], [6.996, 3.841, 23.632], [3.589, 4.866, 19.941], [3.496, 10.458, 22.171], [7.04, 7.791, 16.901], [3.503, 6.647, 23.69], [8.324, 6.23, 17.564], [8.75, 1.068, 21.882], [10.422, 5.358, 20.138], [3.383, 10.185, 20.103], [6.558, 1.798, 16.394], [3.498, 1.402, 23.693], [1.829, 5.334, 17.892], [1.746, 1.07, 21.883], [5.246, 3.798, 21.678], [6.998, 10.459, 22.17], [7.919, 7.314, 15.133], [7.0, 6.648, 23.689], [7.241, 2.846, 19.008], [8.754, 3.792, 21.68], [8.751, 6.321, 21.878], [8.798, 9.471, 19.456], [5.436, 3.876, 19.414], [5.247, 2.547, 23.262], [5.251, 7.794, 23.268], [10.499, 6.646, 23.694], [10.5, 5.207, 22.166], [7.843, 9.456, 17.55], [1.75, 7.793, 23.273], [2.17, 2.403, 18.832], [7.001, 9.09, 23.642], [5.511, 7.193, 18.182], [5.249, 9.046, 21.686], [6.996, 1.401, 23.691], [1.485, 4.15, 19.376], [9.106, 8.392, 13.076], [8.416, 3.902, 16.125], [6.119, 10.557, 13.806], [10.877, 7.454, 16.121], [3.715, 1.016, 16.476], [1.748, 1.315, 14.621], [2.821, 8.926, 12.641], [8.753, 0.886, 18.698], [0.288, 2.712, 10.966], [4.864, 4.463, 17.563], [4.716, 6.196, 14.37], [4.412, 3.237, 14.254], [4.822, 2.662, 16.098]]}, "run_times": ["melt and quench of 2 cells with the learned potential PET-MAD, 64 runs (157 atoms): 2,213 to 6,063 s each on 4 vCPUs (AMD EPYC, Intel Xeon).", "r²SCAN relaxation, 122 runs (157 atoms): 121 to 1,077 s each on 16 vCPUs (AMD EPYC, Intel Xeon).", "HSE06 single point, 4 runs (157 atoms): 434 to 821 s each on 16 vCPUs (AMD EPYC, Intel Xeon)."]}